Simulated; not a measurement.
{"title": "The residual resistivity of WSi2 (C11b) with C between the sites, 3.2 for each 100 of all its sites", "composition, at.%": {"W": 32.3, "Si": 64.6, "C": 3.1}, "the perfect crystal": "WSi2 (C11b), I4/mmm (139)", "series": ["The residual resistivity of WSi2 (C11b) with C between the sites", "The residual resistivity of WSi2 (C11b) with defects, about 3 for each 100 of all the crystal's sites", "The residual resistivity of conductors with C between the sites, about 3 for each 100 of all the crystal's sites"], "method": "The Kubo–Greenwood formula, summed by our own script on the levels and velocities of plane-wave PAW DFT in VASP 6.6.1, in r²SCAN, PBEsol and LDA, all on structures that PBEsol relaxed at 520 eV on 2×2×2 k-points. Each method has one self-consistent run on each cell, on 8 other inequivalent k-points, at 400 eV, with a Gaussian smearing of 0.1 eV and the PBE PAW datasets C, Si and W. The runs have no spin, and no moments were tried. A periodic cell conducts perfectly by itself, so each one's conductivity, as a mean over directions, was summed with an added scattering rate η of 0.1 to 0.5 eV (a Lorentzian's half width), and fitted to 1/(ρ + aη) + cη. The result is the cells' mean ρ, and the extrapolation is our own. The atoms are at rest, so it leaves out phonons, as well as grain boundaries, surfaces, spin–orbit coupling and localisation beyond the cell.", "structures found by": "Three supercells of different shapes each had 63 W and 126 Si sites. In each, 6 C atoms were put at random, but at least 2.45 Å apart, on images of one place. That place is the lowest that the learned potential PET-MAD found for a lone one, by relaxing it from 8 holes and points between neighbours. Each cell was shaken and relaxed on PET-MAD, and PBEsol then relaxed its atoms and its cell. The disorder is frozen in, and wasn't annealed. We didn't calculate whether the crystal would hold so much, or would hold it in this form, so a real film may instead have other defects, clusters or a second phase.", "our tests": "We compared about 680 of our results with about 3 defects for each 100 sites, in PBEsol, with the dilute limit by another method and program, which they needn't match exactly. In hosts with ample carriers, about 530 defects with no spin gave a median of 0.99 times that limit, with four fifths between 0.78 and 1.22 times, and all between 0.3 and 2.5. Another 70 weak scatterers, whose limit is under 5 µΩ·cm, gave 0.8 to 2.3 times, and 34 that were run with spin 0.2 to 1.9. In semimetals and other hosts with few carriers, 46 gave 0.1 to 3.3 times. That leaves out the cases that we call unresolved and ten whose guests lay in another place, and no larger amount was compared. The functionals share these errors, so their spread is no bound on them.", "lab check": "This method narrowly passed its lab check on crystals. r²SCAN (or PBEsol, for three with moments) was off by a factor of 1.32 on average, where our limit for passing is 1.35, against the measured residual resistivities of 21 crystals with 2 to 26% of vacancies or solutes. It gave 0.6 to 1.3 times the measured value, but 3.5 times for one nitride whose perfect crystal is unstable. It put in the right order all ten pairs that differ only in amount, and whose measured values differ by over 20%. None had interstitials or exchanged atoms, and none was of NiAl, TiN, Ru, Mo, Rh or Ir.", "doubts": ["Some of these results are doubtful; see the notes after them."], "results": {"r²SCAN": {"the residual resistivity, in µΩ·cm": 124, "the same from each cell alone, µΩ·cm": [148, 91.7, 133], "the same from η of 0.2 to 0.6 eV, µΩ·cm": 178, "the same for the perfect crystal, which should give zero, µΩ·cm": 1.3, "states at the Fermi level, per eV and atom": 0.095, "the perfect crystal's states there": 0.069}, "PBEsol": {"the residual resistivity, in µΩ·cm": 108, "the same from each cell alone, µΩ·cm": [131, 92.7, 99.9], "the same from η of 0.2 to 0.6 eV, µΩ·cm": 154, "the same for the perfect crystal, which should give zero, µΩ·cm": 1.2, "states at the Fermi level, per eV and atom": 0.12, "the perfect crystal's states there": 0.073}, "LDA": {"the residual resistivity, in µΩ·cm": 108, "the same from each cell alone, µΩ·cm": [131, 92.7, 100], "the same from η of 0.2 to 0.6 eV, µΩ·cm": 154, "the same for the perfect crystal, which should give zero, µΩ·cm": 1.2, "states at the Fermi level, per eV and atom": 0.12, "the perfect crystal's states there": 0.074}}, "the methods' range, as % of their mean": 14, "the resistivity over the number of defects for each 100 of all the sites, µΩ·cm": {"r²SCAN": 39, "PBEsol": 34, "LDA": 34}, "each element's rough share of the states at the Fermi level within the atoms' spheres, in r²SCAN, %": {"W": 79, "Si": 18, "C": 3}, "the relaxed cells, in PBEsol": {"density, g/cm³": 9.79, "the perfect crystal's density, g/cm³": 9.95, "swelling over the perfect crystal with as many sites, % by volume (unsure by 0.5 points or more)": 2.1, "a guest's mean number of host atoms within 1.25 times its distance from the second nearest": {"Si": 3.1, "W": 2.0}, "the largest principal strain of any cell against the perfect crystal, at equal volumes, % (unsure by up to 2 points)": 1.0, "rms move of the atoms from their sites, Å": 0.09, "shortest and typical distance from an atom of the first element to the nearest of the second, Å": {"C–C": [2.71, 4.01], "C–W": [2.02, 2.04], "C–Si": [1.82, 1.84], "W–W": [3.07, 3.18], "W–Si": [2.44, 2.58], "Si–Si": [2.46, 2.59]}}, "the first cell": {"vectors, Å": [[-11.211, 4.816, 3.905], [6.455, 9.632, 7.952], [1.547, 8.049, -11.9]], "atoms, Å": [["C", -5.11, 6.4, 1.14], ["C", -1.37, 3.23, -1.15], ["C", -3.21, 11.03, -1.16], ["C", -1.39, 12.87, 9.04], ["C", -7.77, 12.83, -1.21], ["C", 1.77, 19.34, -1.22], ["Si", 1.53, 8.05, -9.26], ["Si", 1.51, 8.03, -6.71], ["Si", -1.64, 11.24, -9.21], ["Si", -1.61, 11.27, -6.58], ["Si", -1.69, 5.02, -1.44], ["Si", -1.61, 4.85, 1.36], ["Si", -0.02, 6.43, -5.29], ["Si", 0.0, 6.44, -2.67], ["Si", 1.57, 11.28, -9.2], ["Si", 1.55, 11.28, -6.63], ["Si", 1.58, 4.79, -1.29], ["Si", 1.65, 4.85, 1.37], ["Si", -6.48, 12.87, -5.32], ["Si", -6.54, 12.89, -2.74], ["Si", -6.33, 6.43, 2.69], ["Si", -4.83, 14.47, -6.62], ["Si", -4.82, 8.09, -1.37], ["Si", -4.8, 8.18, 1.46], ["Si", -3.21, 9.68, -5.25], ["Si", -3.22, 9.74, -2.68], ["Si", -3.22, 12.87, -5.29], ["Si", -3.23, 12.91, -2.76], ["Si", -3.15, 6.42, 2.76], ["Si", -1.63, 14.47, -6.6], ["Si", -1.63, 8.05, -1.32], ["Si", -1.57, 7.99, 1.35], ["Si", 0.0, 9.65, -5.28], ["Si", 0.02, 9.62, -2.67], ["Si", 0.0, 12.88, -5.28], ["Si", 0.01, 12.9, -2.69], ["Si", 0.03, 6.41, 2.68], ["Si", 1.6, 14.47, -6.61], ["Si", 1.6, 8.02, -1.29], ["Si", 1.61, 8.02, 1.32], ["Si", 3.14, 9.83, -5.36], ["Si", 3.22, 9.66, -2.6], ["Si", 3.2, 12.87, -5.27], ["Si", 3.2, 12.85, -2.66], ["Si", 3.24, 6.43, 2.68], ["Si", 3.25, 6.42, 5.29], ["Si", -8.1, 11.04, -1.47], ["Si", -8.0, 11.2, 1.32], ["Si", -6.44, 16.08, -5.31], ["Si", -6.41, 16.09, -2.71], ["Si", -6.43, 9.63, 2.67], ["Si", -6.39, 9.63, 5.27], ["Si", -5.02, 11.3, -1.43], ["Si", -4.81, 11.19, 1.37], ["Si", -3.24, 16.08, -5.28], ["Si", -3.23, 16.07, -2.68], ["Si", -3.14, 9.61, 2.73], ["Si", -3.17, 9.63, 5.29], ["Si", -1.41, 11.28, -1.41], ["Si", -1.56, 11.22, 1.34], ["Si", -0.01, 16.07, -5.3], ["Si", -0.04, 16.06, -2.69], ["Si", 0.02, 9.61, 2.64], ["Si", 0.04, 9.63, 5.25], ["Si", 1.61, 11.24, -1.31], ["Si", 1.61, 11.24, 1.29], ["Si", 3.2, 16.07, -5.29], ["Si", 3.22, 16.06, -2.69], ["Si", 3.22, 9.62, 2.63], ["Si", 3.21, 9.61, 5.23], ["Si", 4.81, 11.24, -1.3], ["Si", 4.81, 11.24, 1.3], ["Si", 6.39, 16.08, -5.27], ["Si", 6.39, 16.08, -2.65], ["Si", -6.38, 12.84, 2.68], ["Si", -6.38, 12.84, 5.24], ["Si", -4.83, 14.42, -1.33], ["Si", -4.78, 14.48, 1.32], ["Si", -4.81, 17.67, -1.36], ["Si", -4.82, 17.67, 1.25], ["Si", -4.76, 11.24, 6.59], ["Si", -4.75, 11.24, 9.21], ["Si", -3.2, 12.84, 2.64], ["Si", -3.19, 12.84, 5.22], ["Si", -1.62, 14.44, -1.33], ["Si", -1.6, 14.44, 1.28], ["Si", -1.62, 17.67, -1.32], ["Si", -1.61, 17.66, 1.28], ["Si", -1.55, 11.22, 6.54], ["Si", -0.02, 19.11, -2.64], ["Si", 0.01, 12.85, 2.6], ["Si", 0.04, 12.86, 5.16], ["Si", 1.61, 14.46, -1.33], ["Si", 1.61, 14.48, 1.27], ["Si", 1.6, 17.49, -1.4], ["Si", 1.62, 17.65, 1.33], ["Si", 1.66, 11.23, 6.53], ["Si", 1.55, 11.25, 9.17], ["Si", 3.21, 12.85, 2.6], ["Si", 3.17, 12.85, 5.14], ["Si", 4.8, 14.46, -1.33], ["Si", 4.8, 14.46, 1.29], ["Si", 4.78, 17.71, -1.31], ["Si", -1.62, 8.02, -6.61], ["Si", 4.79, 11.07, 6.51], ["Si", -0.06, 9.65, -10.56], ["Si", 6.39, 12.86, 2.64], ["Si", -0.11, 3.23, -2.69], ["Si", -4.78, 14.46, 6.55], ["Si", -4.74, 14.45, 9.18], ["Si", -3.2, 16.07, 2.61], ["Si", -3.21, 16.08, 5.21], ["Si", -1.64, 20.9, -1.26], ["Si", -8.06, 11.26, -6.66], ["Si", -1.61, 14.47, 6.48], ["Si", -8.08, 5.08, 1.3], ["Si", 0.0, 16.08, 2.6], ["Si", 0.0, 16.08, 5.17], ["Si", -6.6, 3.43, 2.53], ["Si", -4.85, 11.3, -6.62], ["Si", -4.79, 4.85, -1.46], ["Si", -4.78, 4.62, 1.38], ["Si", -3.23, 6.45, -5.33], ["Si", -3.26, 6.47, -2.73], ["Si", -3.22, 19.27, 2.58], ["Si", -9.71, 9.63, -2.77], ["Si", -9.67, 6.48, 2.64], ["Si", -8.06, 14.47, -6.62], ["Si", -8.07, 8.07, -1.42], ["Si", -8.02, 8.03, 1.25], ["Si", -6.46, 9.65, -5.32], ["Si", -6.44, 9.63, -2.74], ["W", 6.42, 9.66, 7.95], ["W", -3.22, 3.22, 0.01], ["W", -1.66, 4.86, -4.04], ["W", -0.08, 6.43, -7.97], ["W", 0.14, 3.24, 0.2], ["W", 1.58, 4.82, -3.97], ["W", -6.49, 12.91, -7.94], ["W", -6.58, 6.44, -0.26], ["W", -4.84, 8.06, -4.02], ["W", -3.15, 9.66, -7.79], ["W", -3.22, 12.84, -7.89], ["W", -3.24, 6.42, -0.06], ["W", -1.58, 8.04, -3.97], ["W", -0.05, 9.66, -7.94], ["W", -0.02, 12.86, -7.91], ["W", -0.03, 6.41, 0.0], ["W", 1.63, 8.03, -3.92], ["W", 3.14, 9.68, -7.94], ["W", 3.2, 12.88, -7.9], ["W", 3.2, 6.42, 0.03], ["W", -8.11, 11.23, -4.06], ["W", -7.98, 8.03, 3.92], ["W", -6.42, 9.64, -0.04], ["W", -4.88, 11.29, -4.01], ["W", -4.76, 8.05, 4.03], ["W", -3.2, 9.5, 0.18], ["W", -1.58, 11.3, -3.99], ["W", -1.54, 8.01, 4.0], ["W", -0.01, 9.63, -0.01], ["W", 1.6, 11.24, -3.97], ["W", 1.64, 8.02, 3.96], ["W", 3.2, 9.63, 0.0], ["W", -6.42, 16.05, -0.05], ["W", -6.35, 12.85, 7.89], ["W", -6.27, 12.83, 0.16], ["W", -4.86, 14.48, -4.0], ["W", -4.82, 17.69, -4.0], ["W", -4.79, 11.21, 3.96], ["W", -3.19, 12.83, 0.04], ["W", -1.61, 14.48, -3.98], ["W", -1.62, 17.68, -3.99], ["W", -1.58, 11.24, 3.94], ["W", 0.0, 12.85, -0.03], ["W", 1.61, 14.47, -3.98], ["W", 0.02, 9.6, 7.89], ["W", 1.62, 11.22, 3.89], ["W", 3.2, 12.86, -0.03], ["W", 4.8, 14.46, -3.97], ["W", 3.24, 9.65, 7.91], ["W", 4.79, 11.22, 3.91], ["W", 6.39, 12.85, -0.01], ["W", -4.8, 14.47, 3.93], ["W", -3.22, 16.04, -0.03], ["W", -3.18, 12.86, 7.82], ["W", -1.6, 14.46, 3.9], ["W", 0.0, 16.07, -0.04], ["W", 0.14, 12.89, 7.66], ["W", 1.62, 14.5, 3.88], ["W", 3.2, 16.08, -0.02], ["W", -3.22, 19.27, -0.04], ["W", -3.22, 16.08, 7.88], ["W", -1.63, 17.68, 3.9], ["W", -0.02, 19.26, 0.06]]}, "notes_on_the_results": {"doubts": ["In r²SCAN, PBEsol and LDA a higher range of η moves the value by over 20%.", "In r²SCAN, PBEsol and LDA the cells have so few levels near the Fermi level that the extrapolation is doubtful.", "The perfect crystal has few or slow carriers, which so few k-points sample poorly, so with few or weak defects the value may be off severalfold."]}, "run_times": ["relaxations with the learned potential PET-MAD, and not DFT, 5 runs (55 to 195 atoms): 39 to 83 s each on 4 vCPUs (AMD EPYC).", "PBEsol relaxation, in VASP, 4 runs (189 to 195 atoms): 356 to 2,164 s each on 32 vCPUs (AMD EPYC).", "r²SCAN single point with optical matrix elements, in VASP, 6 runs (189 to 195 atoms): 620 to 1,684 s each on 32 vCPUs (AMD EPYC, Intel Xeon).", "PBEsol single point with optical matrix elements, in VASP, 6 runs (189 to 195 atoms): 425 to 1,276 s each on 32 vCPUs (AMD EPYC, Intel Xeon).", "LDA single point with optical matrix elements, in VASP, 6 runs (189 to 195 atoms): 498 to 1,462 s each on 32 vCPUs (AMD EPYC, Intel Xeon)."]}